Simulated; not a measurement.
{"formula": "Ba3TiNb4O15", "space_group": "Pc", "property": "refractive index and optical absorption", "method": {"name": "r²SCAN by independent particles, moved to HSE06's gap, without excitons, local fields, phonons or spin–orbit coupling", "program": "dft", "known_error": "In our tests on 54 crystals with direct gaps over 1.2 eV, it missed the refractive index measured below the gap by 3% on average, while Abbe numbers were about a quarter too high, and absorption near the edge was often only half the measured."}, "notes": ["The onsets share the error of HSE06's gap. In our tests on 25 oxides of early transition metals to which it gave 2 to 4 eV, HSE06 missed the measured gap, mostly an edge of absorption, by 0.4 eV on average, and was usually too wide.", "Coordinates of k are in the reciprocal axes of the conventional cell.", "The remaining notes are on the crystal's structure and ground state.", "The gap in r²SCAN is typically 20 to 30% too narrow, by our tests."], "values": {"refractive_index_at_long_wavelengths": 2.17, "electronic_permittivity": 4.73, "refractive_index_at_589_nm": 2.24, "refractive_index_at_589_nm_by_polarisation": {"at 39° from c": 2.22, "along b": 2.25, "at 39° from a": 2.26}, "birefringence_at_long_wavelengths": 0.039, "birefringence_at_589_nm": 0.043, "abbe_number": 24, "onset_of_direct_absorption_at_1_per_μm_eV": 4.41, "onset_above_band_gap_eV": 0.71, "onset_of_direct_absorption_at_10_per_μm_eV": 4.75, "direct_absorption_at_589_nm_per_μm": 0, "efficiency_of_an_ideal_solar_cell_0.5_μm_thick_by_direct_absorption_percent": 0.0}, "measured": ["Measured on Ba6Ti2Nb8O30 (P4bm): refractive index 2.276 (at 643.8 nm, along c, 298 K).", "Measured on Ba6Ti2Nb8O30 (P4bm): refractive index 2.314 (at 643.8 nm, in the basal plane, 298 K).", "Measured on Ba6Ti2Nb8O30 (tetragonal tungsten bronze, P4bm): refractive index 2.276 (single crystal, at 643.8 nm, along c, least-beam deviation).", "Measured on Ba6Ti2Nb8O30 (P4bm): refractive index 2.448 (at 435.8 nm, in the basal plane, 298 K).", "Measured on Ba6Ti2Nb8O30 (tetragonal tungsten bronze, P4bm): refractive index 2.448 (single crystal, at 435.8 nm, in the basal plane, least-beam deviation)."], "structure": {"cell": {"a": 4.03, "b": 12.575, "c": 12.589, "beta": 90}, "sites": [["Ba", "2a", 0, 0.0576, 0], ["Ba", "2a", 0.0042, 0.3999, 0.348], ["Ba", "2a", 0.987, 0.2473, 0.6518], ["Ti", "2a", 0.4637, 0.1746, 0.4456], ["Nb", "2a", 0.4665, 0.3258, 0.8743], ["Nb", "2a", 0.4734, 0.0363, 0.7373], ["Nb", "2a", 0.473, 0.4624, 0.5853], ["Nb", "2a", 0.555, 0.2472, 0.1595], ["O", "2a", 0.0068, 0.0404, 0.7277], ["O", "2a", 0.0073, 0.3275, 0.8594], ["O", "2a", 0.0083, 0.4579, 0.5735], ["O", "2a", 0.011, 0.2468, 0.1525], ["O", "2a", 0.0232, 0.1765, 0.4457], ["O", "2a", 0.5048, 0.2403, 0.9961], ["O", "2a", 0.5039, 0.3885, 0.719], ["O", "2a", 0.5058, 0.0312, 0.3723], ["O", "2a", 0.5055, 0.1814, 0.7899], ["O", "2a", 0.5074, 0.0919, 0.1472], ["O", "2a", 0.5077, 0.4039, 0.16], ["O", "2a", 0.508, 0.4656, 0.9357], ["O", "2a", 0.5081, 0.1081, 0.5815], ["O", "2a", 0.5091, 0.3227, 0.5081], ["O", "2a", 0.5125, 0.2521, 0.309]], "relaxed_in": "r²SCAN", "starting_structure": "a calculated one from the Alexandria database"}, "ground_state": {"method": "r²SCAN", "program": "dft", "energy_above_hull_meV_per_atom": 15, "magnetic_order": "none"}, "notes_on_the_results": {"notes": ["Every transition is moved up by 1.02 eV, which makes the least direct gap 4.18 eV, as in HSE06. The band gap in HSE06 is 3.70 eV, and without phonons nothing is absorbed between the two.", "The transition across r²SCAN's least direct gap, at a point near k = (0.5, 0.33, 0), is forbidden or nearly so: its Kane energy 2|p|²/m is under 0.01 eV. The first transition at that point whose mean Kane energy is 1 eV or more lies 0.99 eV higher.", "Some polarisation reaches 1 per μm at 4.35 eV, and at 4.52 eV all of them do, a spread of 0.16 eV. The first polarisation lies along b and the last at 40° from c, 90° apart.", "Up to 11 eV, the mean ε₂, smoothed by 0.1 eV, has peaks of 7.8 at 6.2 eV and 4.6 at 9.5 eV."]}, "run_times": {"this_property": ["HSE06 single point with band energies (46 atoms, 24 k-points, bands at 8 k-points): 1.8 min on 32 vCPUs (Intel Xeon).", "r²SCAN single point with independent-particle optics (46 atoms, 32 k-points, 401 bands, k·p interpolation between the k-points): 3.0 min on 16 vCPUs (Intel Xeon).", "r²SCAN single point with independent-particle optics (46 atoms, 32 k-points, 1 k-point for the optics, 152 empty bands): 1.9 min on 16 vCPUs (Intel Xeon).", "Together these used 2.3 vCPU-hours."]}}